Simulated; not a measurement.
{"formula": "BAs", "crystal": "BAs", "space_group": "F-43m", "property": "how much a point defect lowers the lattice thermal conductivity", "of": {"defect": "Ru on B's site", "site": "4a (0, 0, 0)", "charge": 1, "unpaired_electrons": 0, "guest's_distance_from_that_site_in_r²SCAN_Å": 0.0, "masses_amu": {"Ru": 101.1, "B": 10.8}, "1e20_per_cm3_as_percent_of_the_atoms": 0.14}, "series": ["Defects on B's site in BAs, at a charge of +1, as scatterers of heat", "Ru on B's site in BAs, at each charge, as a scatterer of heat", "Ru on B's site in different crystals, at a charge of +1, as a scatterer of heat"], "method": {"programs": "VASP 6.6.1 for the forces, phono3py 4.13 for three-phonon scattering and the Boltzmann equation, FourPhonon 1.3 for four-phonon scattering, and our own scripts for the sum over the three lowest branches, isotope scattering (by Tamura's formula), relaxations, force constants and T-matrix", "steps": ["The defect's spin and starting structure were taken from a separate search of ours in VASP, among several structures. By that search's energies in r²SCAN, set against HSE06's band edges, this is its stable charge for Fermi levels from 0 to 1 eV above the valence-band top, in a gap of 1.83 eV.", "It was relaxed in r²SCAN in supercells of 64 and 216 sites, and from r²SCAN's structure in HSE06 and in PBEsol in 64, each at that method's own lattice constants, in a uniform background charge. Since one k-point can distort a defect in the small supercell, r²SCAN relaxed it there with 4 symmetric ones, and the force that one alone then leaves was taken out of the other two methods' relaxations. Its distances and stretching constants are given for the large supercell in r²SCAN, and for the small one in the other two.", "In each of those, force constants were calculated for the guest and its first neighbours, and for any far-moved or spin-bearing atoms and their neighbours, by moves of ±0.02 Å, with symmetry used for equivalent atoms. In r²SCAN's small supercell that was done for the nearest 17 atoms, out to about the second neighbours, and every method takes the outer ones' part from there. HSE06 and PBEsol take the change from the small supercell to the large one from r²SCAN. Further out, to about 9 Å, the change in the force constants comes from the defect's strain and the pure crystal's third-order constants.", "Each phonon's rate of scattering is the T-matrix's, which holds to all orders for one defect in an endless crystal (after Mingo and others, 2010). It's averaged over the defect's orientations, multiplied by the concentration, and added to the phonon's other rates. A rate that is given for a frequency is a weighted mean over the phonons within about 12% of it, each scaled to it as the fourth power (or within about 20% and as the square, for the pure crystal's). So near a sharp resonance it can be far from the rate at that very frequency. Mass and bonds interfere, so their separate parts don't add up to the whole. A resonance here is a frequency at which one scattering channel's phase shift rises through an odd multiple of π/2, where that channel scatters as strongly as it can. It may be sharp or very broad, and is counted only if the shift goes on by at least 0.1π before it falls back. The shifts are found with the crystal's spectrum smoothed over about 0.2% of its highest frequency, so a resonance that needs a sharper feature of that spectrum, such as a flat band's edge, isn't counted. In 200 tests on coarser grids of frequencies and wavevectors, 96% gave the same result within 3%. In the others the lowest resonance moved by up to 60%, or was found on only one grid.", "The pure crystal was relaxed in each method, at 0 K and with no thermal expansion. HSE06's was relaxed in r²SCAN with the hybrid's change in the forces and stress added, as found in a supercell of 64 atoms.", "Its harmonic force constants come from moving each atom by ±0.02 Å, in r²SCAN in a supercell of 216 atoms. HSE06's and PBEsol's are those, plus the method's own difference from r²SCAN in 64 atoms. Each supercell has one k-point, away from Γ, and a cutoff of 420 eV. The dipoles' long-range part has VASP's Born charges in PBEsol, and the electronic permittivity in r²SCAN from our DFT code.", "Its third- and fourth-order constants were fitted to the forces in small, randomly shaken supercells, in r²SCAN and in PBEsol. HSE06 has no fit of its own. It takes r²SCAN's, with the third order multiplied by 1.04, the ratio of the two methods' cubic forces in one shaken supercell.", "The conductivity is the lattice's alone, with three-phonon, four-phonon and natural isotope scattering, and is a mean over directions unless one is named. Relaxation times were summed over a mesh of 29,791 wavevectors, except in the three lowest branches, which our own script summed over 6,000 distinct ones that crowd towards Γ. There the three- and four-phonon rates are interpolated, with the three-phonon ones near Γ calculated on meshes two and four times as fine. For longer waves than were calculated, both are taken to fall as the square of the frequency. What the full solution of the Boltzmann equation adds to the relaxation times' result was taken from a mesh of 9,261 wavevectors, and the tunnelling between branches was added."], "known_error": "This method missed our pass mark against measurements at 300 K. For 11 impurities that give few free carriers, r²SCAN's added thermal resistivity is typically off by a factor of 1.6, either way, where the mark was 1.5. The worst three are off by 2.5 to 3, and the conductivity itself typically by 22%. Of 21 pairs of their samples that differ clearly, 15 are in the right order. A twelfth impurity gave no result. It's much worse for dopants that give free carriers. For five in Si, 3C-SiC and GaN, the measured added resistivity is typically four times r²SCAN's, and can be far more, probably because the carriers' own scattering is left out. So these values aren't those of a crystal with that many free carriers. The change in the force constants is cut off beyond the nearest atoms, in every method alike. Against r²SCAN's own forces for a frozen sound wave, on ten dopants, that put the bonds' part of the scattering off by about 10% in the middle of the acoustic band, and by a typical factor of 1.5 (2.7 at worst) at the lowest frequencies tested, either way. Against published calculations of 12 defects, r²SCAN's added resistivity is within 40% for nine. For three shallow dopants it's about two to four times smaller than theirs, which we haven't explained."}, "results": {"r²SCAN": {"mean_conductivity_at_300_K_without_free_carriers_W_per_m_K": {"pure": 1450, "1e17 per cm³": 1410, "1e18 per cm³": 1200, "1e19 per cm³": 557, "1e20 per cm³": 143, "1e21 per cm³": 41.2}, "defects_per_cm3_that_lower_it_by": {"a tenth": 5.2e+17, "half": 5.8e+18}, "with_1e20_defects_per_cm3": {"fall_at_300_K_percent": 90, "added_thermal_resistivity_at_300_K_m_K_per_kW": 6.3, "conductivity_at_300_K_with_part_of_the_scattering_W_per_m_K": {"the change of mass alone": 156, "the change of the bonds alone": 194}, "other_conductivities_W_per_m_K": {"at 200 K": {"pure": 2620, "with_defects": 182}, "at 400 K": {"pure": 882, "with_defects": 124}, "at 600 K": {"pure": 435, "with_defects": 99.6}, "with boundaries that limit free paths to 20 nm, at 300 K": {"pure": 24.7, "with_defects": 18.6}, "with boundaries that limit free paths to 100 nm, at 300 K": {"pure": 111, "with_defects": 48.8}, "with boundaries that limit free paths to 1000 nm, at 300 K": {"pure": 617, "with_defects": 92.0}}, "below_which_half_of_the_heat_is_carried_by_relaxation_times_at_300_K": {"frequency_THz": {"pure": 5.7}, "free_path_nm": {"pure": 870}}, "mean_scattering_rates_of_phonons_at_300_K_per_ns": {"1.5 THz": {"by_the_defects": 0.64, "by_their_mass_alone": 0.4, "by_their_bonds_alone": 0.13, "in_the_pure_crystal": 3.8}, "2 THz": {"by_the_defects": 3.2, "by_their_mass_alone": 1.6, "by_their_bonds_alone": 0.44, "in_the_pure_crystal": 7.9}, "3 THz": {"by_the_defects": 210, "by_their_mass_alone": 18, "by_their_bonds_alone": 3.4, "in_the_pure_crystal": 8.1}, "4 THz": {"by_the_defects": 64, "by_their_mass_alone": 100, "by_their_bonds_alone": 85, "in_the_pure_crystal": 4.7}, "6 THz": {"by_the_defects": 58, "by_their_mass_alone": 33, "by_their_bonds_alone": 55, "in_the_pure_crystal": 3.8}, "8 THz": {"by_the_defects": 31, "by_their_mass_alone": 38, "by_their_bonds_alone": 26, "in_the_pure_crystal": 9.2}}}, "lowest_resonance": {"frequency_THz": 3.2}, "the_guest's_neighbours": [{"to": "4 As", "distance_Å": 2.29, "stretching_constant_eV_per_Å2": 15.3}], "B's_neighbours_in_the_pure_crystal": [{"to": "4 As", "distance_Å": 2.07, "stretching_constant_eV_per_Å2": 8.2}], "principal_stiffnesses_against_moving_that_atom_alone_eV_per_Å2": {"Ru": [23.9, 23.9, 23.9], "B in the pure crystal": [16.8, 16.8, 16.8]}}, "HSE06": {"mean_conductivity_at_300_K_without_free_carriers_W_per_m_K": {"pure": 1620, "1e17 per cm³": 1580, "1e18 per cm³": 1320, "1e19 per cm³": 594, "1e20 per cm³": 150, "1e21 per cm³": 42.4}, "defects_per_cm3_that_lower_it_by": {"a tenth": 4.8e+17, "half": 5.3e+18}, "with_1e20_defects_per_cm3": {"fall_at_300_K_percent": 91, "added_thermal_resistivity_at_300_K_m_K_per_kW": 6.0, "conductivity_at_300_K_with_part_of_the_scattering_W_per_m_K": {"the change of mass alone": 168, "the change of the bonds alone": 202}, "other_conductivities_W_per_m_K": {"at 200 K": {"pure": 2810, "with_defects": 191}, "at 400 K": {"pure": 1010, "with_defects": 130}, "at 600 K": {"pure": 505, "with_defects": 106}, "with boundaries that limit free paths to 20 nm, at 300 K": {"pure": 25.3, "with_defects": 19.1}, "with boundaries that limit free paths to 100 nm, at 300 K": {"pure": 114, "with_defects": 50.3}, "with boundaries that limit free paths to 1000 nm, at 300 K": {"pure": 657, "with_defects": 95.6}}, "below_which_half_of_the_heat_is_carried_by_relaxation_times_at_300_K": {"frequency_THz": {"pure": 5.8}, "free_path_nm": {"pure": 960}}, "mean_scattering_rates_of_phonons_at_300_K_per_ns": {"1.5 THz": {"by_the_defects": 0.64, "by_their_mass_alone": 0.38, "by_their_bonds_alone": 0.14, "in_the_pure_crystal": 3.2}, "2 THz": {"by_the_defects": 3.3, "by_their_mass_alone": 1.5, "by_their_bonds_alone": 0.48, "in_the_pure_crystal": 6.8}, "3 THz": {"by_the_defects": 260, "by_their_mass_alone": 17, "by_their_bonds_alone": 3.8, "in_the_pure_crystal": 7.6}, "4 THz": {"by_the_defects": 60, "by_their_mass_alone": 100, "by_their_bonds_alone": 100, "in_the_pure_crystal": 4.7}, "6 THz": {"by_the_defects": 61, "by_their_mass_alone": 33, "by_their_bonds_alone": 59, "in_the_pure_crystal": 3.5}, "8 THz": {"by_the_defects": 31, "by_their_mass_alone": 33, "by_their_bonds_alone": 25, "in_the_pure_crystal": 8.4}}}, "lowest_resonance": {"frequency_THz": 3.1}, "the_guest's_neighbours": [{"to": "4 As", "distance_Å": 2.28, "stretching_constant_eV_per_Å2": 16.0}], "B's_neighbours_in_the_pure_crystal": [{"to": "4 As", "distance_Å": 2.06, "stretching_constant_eV_per_Å2": 8.9}], "principal_stiffnesses_against_moving_that_atom_alone_eV_per_Å2": {"Ru": [24.0, 24.0, 24.0], "B in the pure crystal": [17.8, 17.8, 17.8]}}, "PBEsol": {"mean_conductivity_at_300_K_without_free_carriers_W_per_m_K": {"pure": 1250, "1e17 per cm³": 1230, "1e18 per cm³": 1070, "1e19 per cm³": 535, "1e20 per cm³": 144, "1e21 per cm³": 40.9}, "defects_per_cm3_that_lower_it_by": {"a tenth": 6.5e+17, "half": 7.1e+18}, "with_1e20_defects_per_cm3": {"fall_at_300_K_percent": 88, "added_thermal_resistivity_at_300_K_m_K_per_kW": 6.1, "conductivity_at_300_K_with_part_of_the_scattering_W_per_m_K": {"the change of mass alone": 162, "the change of the bonds alone": 191}, "other_conductivities_W_per_m_K": {"at 200 K": {"pure": 2250, "with_defects": 184}, "at 400 K": {"pure": 770, "with_defects": 123}, "at 600 K": {"pure": 382, "with_defects": 98.1}, "with boundaries that limit free paths to 20 nm, at 300 K": {"pure": 24.3, "with_defects": 18.4}, "with boundaries that limit free paths to 100 nm, at 300 K": {"pure": 108, "with_defects": 48.3}, "with boundaries that limit free paths to 1000 nm, at 300 K": {"pure": 569, "with_defects": 91.5}}, "below_which_half_of_the_heat_is_carried_by_relaxation_times_at_300_K": {"frequency_THz": {"pure": 5.4}, "free_path_nm": {"pure": 840}}, "mean_scattering_rates_of_phonons_at_300_K_per_ns": {"1.5 THz": {"by_the_defects": 0.79, "by_their_mass_alone": 0.45, "by_their_bonds_alone": 0.17, "in_the_pure_crystal": 3.5}, "2 THz": {"by_the_defects": 4.5, "by_their_mass_alone": 1.8, "by_their_bonds_alone": 0.55, "in_the_pure_crystal": 7.3}, "3 THz": {"by_the_defects": 260, "by_their_mass_alone": 24, "by_their_bonds_alone": 5.3, "in_the_pure_crystal": 6.9}, "4 THz": {"by_the_defects": 60, "by_their_mass_alone": 88, "by_their_bonds_alone": 100, "in_the_pure_crystal": 4.9}, "6 THz": {"by_the_defects": 52, "by_their_mass_alone": 27, "by_their_bonds_alone": 47, "in_the_pure_crystal": 4.0}, "8 THz": {"by_the_defects": 27, "by_their_mass_alone": 29, "by_their_bonds_alone": 23, "in_the_pure_crystal": 11}}}, "lowest_resonance": {"frequency_THz": 2.9}, "the_guest's_neighbours": [{"to": "4 As", "distance_Å": 2.28, "stretching_constant_eV_per_Å2": 15.4}], "B's_neighbours_in_the_pure_crystal": [{"to": "4 As", "distance_Å": 2.07, "stretching_constant_eV_per_Å2": 8.4}], "principal_stiffnesses_against_moving_that_atom_alone_eV_per_Å2": {"Ru": [23.1, 23.1, 23.1], "B in the pure crystal": [16.6, 16.6, 16.6]}}}, "agreement": "At 300 K, 1e20 of these defects per cm³ lower the mean conductivity by 90% in r²SCAN, 91% in HSE06 and 88% in PBEsol. So the methods agree closely on the added resistivity, whose largest value is 1.04 times the smallest. Beside that of the B that it replaces, the guest's mean stiffness is 42% higher in r²SCAN, 35% higher in HSE06 and 39% higher in PBEsol. In every method the changes of mass and of the bonds scatter about equally. The lowest resonance is at 3.2 THz in r²SCAN, 3.1 THz in HSE06 and 2.9 THz in PBEsol.", "structure": {"host": {"cell_in_Å": {"r²SCAN": {"a": 4.787}, "HSE06": {"a": 4.768}, "PBEsol": {"a": 4.778}}, "sites_in_r²SCAN": [["B", "4a", 0.0, 0.0, 0.0], ["As", "4c", 0.25, 0.25, 0.25]], "starting_structure": "a measured one from the Crystallography Open Database"}, "the_guest's_place_in_r²SCAN_as_fractions_of_the_cell": [0.0, 0.0, 0.0], "nearby_atoms_in_r²SCAN_in_Å_from_the_guest_with_x_along_a_and_y_in_the_plane_of_a_and_b": [["Ru", 0.0, 0.0, 0.0], ["As", 1.32, 1.32, 1.32], ["As", -1.32, -1.32, 1.32], ["As", -1.32, 1.32, -1.32], ["As", 1.32, -1.32, -1.32], ["B", 2.43, 2.43, -0.01], ["B", -2.43, -2.43, -0.01], ["B", -2.43, -0.01, -2.43], ["B", 0.01, 2.43, -2.43], ["B", 2.43, -0.01, 2.43], ["B", 0.01, -2.43, 2.43], ["B", 2.43, -2.43, 0.01], ["B", -0.01, -2.43, -2.43], ["B", 2.43, 0.01, -2.43], ["B", -2.43, 2.43, 0.01], ["B", -2.43, 0.01, 2.43], ["B", -0.01, 2.43, 2.43]]}, "notes": {"on all the methods": ["These values are for this defect alone, spread at random, with no clusters or precipitates. The higher concentrations may be far more than the crystal can dissolve.", "A charged defect comes with free carriers or with other defects that balance its charge, and their own scattering is left out, as is any heat that carriers conduct. For a shallow dopant, the free carriers can scatter more than the dopant does.", "Spin–orbit coupling is left out.", "In r²SCAN, the added resistivity at 1e20 per cm³ changes by 4.1% without the finest mesh of wavevectors, by relaxation times, and by 0.6% if the second neighbours' own force constants come from the strain alone.", "In the small supercell, one k-point leaves a force of up to 0.18 eV/Å in r²SCAN on the structure that was relaxed with several. So the defect feels its periodic images strongly there, and the other methods' differences from r²SCAN are less sure.", "The pure crystal's own force constants and scattering rates were calculated once beforehand, in 80 core-hours, which the runs below leave out.", "VASP prints its BRMIX warning once in a charged cell's first, rough run, since that starts from neutral atoms' density. That one is harmless."], "on r²SCAN": ["Left free, it lost some of the symmetry of r²SCAN's structure in the small supercell, but gained only 3 meV by that. The single k-point lacks that symmetry too and is the likely cause, so it was relaxed again with the symmetry held, and that is the structure used."]}, "run_times": ["r²SCAN relaxation in VASP, 3 runs (64 to 216 atoms): 252 to 638 s each on 32 vCPUs (AMD EPYC, Intel Xeon).", "r²SCAN relaxation in VASP (64 atoms): 37 s on 16 vCPUs (AMD EPYC).", "r²SCAN force constants in VASP (64 atoms): 514 s on 16 vCPUs (AMD EPYC).", "the change in the force constants, and the supercell's stability, 4 runs: 2 s each on 4 vCPUs (AMD EPYC, Intel Xeon).", "r²SCAN force constants in VASP (216 atoms): 846 s on 32 vCPUs (Intel Xeon).", "the change in the force constants, matched between the supercells, 3 runs: 1 to 2 s each on 4 vCPUs (Intel Xeon).", "the T-matrix, and the Boltzmann equation in phono3py, 3 runs: 265 to 382 s each on 16 vCPUs (AMD EPYC, Intel Xeon).", "the scattering's phase shifts, for any resonances, 3 runs: 84 to 93 s each on 16 vCPUs (Intel Xeon).", "HSE06 relaxation in VASP (64 atoms): 242 s on 16 vCPUs (Intel Xeon).", "HSE06 force constants in VASP (64 atoms): 1,324 s on 16 vCPUs (AMD EPYC).", "PBEsol relaxation in VASP (64 atoms): 54 s on 16 vCPUs (AMD EPYC).", "PBEsol force constants in VASP (64 atoms): 143 s on 16 vCPUs (AMD EPYC)."]}